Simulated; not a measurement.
{"formula": "Zr5Rh", "space_group": "P4/mmm", "property": "plasma frequency and Fermi velocity", "method": {"name": "r²SCAN", "program": "The DFT code and BoltzTraP2 26.3.1", "known_error": "In our tests on 28 metals, its plasma frequencies missed the measured ones by 13% in the median and were mostly too high, most of all in the magnets Fe and FeSn, at 1.7 and 2.6 times the measured."}, "notes": ["BoltzTraP2 interpolated the bands from 164 irreducible k-points. The sums over the Fermi surface are at 300 K, without spin–orbit coupling. The plasma frequency is Drude's, unscreened. All electrons are taken to have one mean free path λ, which isn't calculated. Correlations that make electrons heavier are left out."], "values": {"plasma_frequency_eV": 4.29, "rms_fermi_velocity_1e5_m_per_s": 3.83, "resistivity_times_mean_free_path_1e-16_ohm_m2": 10.9, "lowest_plasma_frequency_eV": 2.84, "highest_plasma_frequency_eV": 4.86, "resistivity_times_mean_free_path_along_best_axis_1e-16_ohm_m2": 8.62, "resistivity_times_mean_free_path_along_worst_axis_1e-16_ohm_m2": 22.5}, "structure": {"cell": {"a": 3.293, "c": 11.802}, "sites": [["Zr", "1a", 0, 0, 0], ["Zr", "2g", 0, 0, 0.3625], ["Zr", "2h", 0.5, 0.5, 0.1854], ["Rh", "1d", 0.5, 0.5, 0.5]], "relaxed_in": "r²SCAN", "starting_structure": "a calculated one from the Alexandria database"}, "ground_state": {"method": "r²SCAN", "program": "dft", "energy_above_hull_meV_per_atom": 31, "magnetic_order": "none"}, "notes_on_the_results": {"notes": ["The plasma frequency is 4.86 eV in the ab plane and 2.84 along c, with a root mean square of 4.29. On their own k-mesh, these sums have 1.02 states per eV and atom at the Fermi level.", "The resistivity times λ is 8.62 × 10⁻¹⁶ Ω m² in the ab plane and 22.5 along c, with a harmonic mean of 10.9."]}, "run_times": {"this_property": ["r²SCAN single point with band energies, 2 runs (6 atoms, 392 k-points): 12 s (bands at 72 k-points) and 16 s (bands at 164 k-points) on 4 vCPUs (AMD EPYC).", "r²SCAN single point with band energies (6 atoms, 392 k-points, bands at 320 k-points): 9 s on 16 vCPUs (AMD EPYC).", "BoltzTraP2, band interpolation and Boltzmann transport, 2 runs (6 atoms, 9 bands): 5 s (164 irreducible k-points) and 6 s (72 irreducible k-points) on 4 vCPUs (AMD EPYC).", "Together these used 5.0 vCPU-minutes."]}}